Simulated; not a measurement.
{"formula": "Ni6Pt5", "space_group": "P1", "property": "orbital make-up of the electronic states", "method": {"name": "r²SCAN, with Löwdin's projections of the states", "program": "our DFT code", "known_error": "In our tests on 61 crystals, our DFT code and VASP agreed within 0.05 eV on a centre and 1 point on a share nine times in ten, but another choice of orbitals often changes a share by 10 to 60% of itself, and typically moves a centre by 0.1 eV, or by 0.3 for an early metal's d and 0.7 for a metal's p."}, "notes": ["Our DFT code projects the states on free atoms' orbitals, made orthogonal by Löwdin's method, and our own script averages over energy, so counts and shares are approximate.", "A shell's centre is the mean energy of the middle 80% of its filled states, over all its element's atoms, and its marks are the means around their 10% and 90% points. Its count includes its share of the bonds, so a formally empty shell has one too.", "Energies are from the Fermi level, and states are counted down to −12 eV. A shell may have gaps between its marks, so its centre is a mean and needn't be a level. Weight in a distant band can pull a mark far out, and the centre too.", "Densities of states are of both spins, and are converged to about 5%, except beside narrow peaks and in dips. Those at the Fermi level are averaged over about 0.1 eV, so beside a steep edge they take in its tail.", "The rest of the states lies in shells that aren't named, such as most elements' outer s, or in no orbital, as between the atoms. Most metals' empty p shells aren't projected on, so their neighbours' counts and shares take in part of that weight.", "These states are calculated without spin–orbit coupling, which would split Pt 5d.", "The remaining notes are on the crystal's structure and ground state.", "r²SCAN can give a metal moments that are too large, or that the real one lacks, and can choose the wrong order."], "values": {"filled_shells": {"Ni 3d": {"electrons_per_atom": 8.7, "centre_eV": -2.17, "lower_mark_eV": -4.4, "upper_mark_eV": -0.7}, "Pt 5d": {"electrons_per_atom": 9.0, "centre_eV": -3.74, "lower_mark_eV": -6.1, "upper_mark_eV": -0.9}}, "states_at_the_fermi_level_per_eV_per_atom": 0.73, "mean_states_per_eV_per_atom_in_ranges_from_the_fermi_level": {"−1.5 to 0 eV": 1.58, "−0.3 to 0 eV": 0.9, "0 to 0.3 eV": 0.8, "0 to 1.5 eV": 0.63}, "shares_at_the_fermi_level_percent": {"Ni 3d": 61, "Pt 5d": 28, "the rest": 11}, "states_at_the_fermi_level_per_eV_per_atom_of_its_element": {"Ni 3d": 0.82, "Pt 5d": 0.45}}, "structure": {"cell": {"a": 4.531, "b": 5.943, "c": 5.954, "alpha": 107.84, "beta": 104.86, "gamma": 98.08}, "sites": [["Ni", "1a", 0, 0, 0], ["Ni", "1a", 0.0891, 0.8124, 0.3644], ["Ni", "1a", 0.1842, 0.6329, 0.7233], ["Ni", "1a", 0.2741, 0.4515, 0.0983], ["Ni", "1a", 0.3632, 0.2691, 0.4517], ["Ni", "1a", 0.6273, 0.7189, 0.5412], ["Pt", "1a", 0.4492, 0.0703, 0.8085], ["Pt", "1a", 0.5277, 0.8988, 0.1806], ["Pt", "1a", 0.7371, 0.552, 0.9091], ["Pt", "1a", 0.8248, 0.3742, 0.2829], ["Pt", "1a", 0.9204, 0.1826, 0.638]], "relaxed_in": "r²SCAN", "starting_structure": "a calculated one from the Alexandria database"}, "ground_state": {"method": "r²SCAN", "program": "our DFT code", "energy_above_hull_meV_per_atom": 31, "magnetic_order": "ferromagnetic"}, "notes_on_the_results": {"notes": ["Within 1.5 eV of the Fermi level the density of states, per eV and atom and averaged over about 0.1 eV, is highest (2.19) at −1.30 eV. Within 1.5 eV of the Fermi level it is lowest (0.29) at +1.30 eV."]}, "run_times": {"this_property": ["Our DFT code, r²SCAN single point with density of states (11 atoms, 392 k-points, 2,304-point k-mesh for the density of states, spin-polarised): 9.4 min on 16 vCPUs (AMD EPYC)."]}}